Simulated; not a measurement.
{"formula": "Pt6Cu5B", "space_group": "Immm", "property": "plasma frequency and Fermi velocity", "method": {"name": "r²SCAN", "program": "The DFT code and BoltzTraP2 26.3.1", "known_error": "In our tests on 28 metals, its plasma frequencies missed the measured ones by 13% in the median and were mostly too high, most of all in the magnets Fe and FeSn, at 1.7 and 2.6 times the measured."}, "notes": ["BoltzTraP2 interpolated the bands from 1513 irreducible k-points. The sums over the Fermi surface are at 300 K, without spin–orbit coupling. The plasma frequency is Drude's, unscreened. All electrons are taken to have one mean free path λ, which isn't calculated. Correlations that make electrons heavier are left out."], "structure": {"cell": {"a": 4.085, "b": 6.658, "c": 11.498}, "sites": [["Pt", "4g", 0, 0.2921, 0], ["Pt", "8l", 0, 0.2166, 0.3441], ["Cu", "2b", 0, 0.5, 0.5], ["Cu", "4i", 0, 0, 0.1508], ["Cu", "4j", 0.5, 0, 0.3016], ["B", "2c", 0.5, 0.5, 0]], "relaxed_in": "r²SCAN", "starting_structure": "a calculated one from the Alexandria database"}, "values": {"plasma_frequency_eV": 5.08, "rms_fermi_velocity_1e5_m_per_s": 5.32, "resistivity_times_mean_free_path_1e-16_ohm_m2": 11.3, "lowest_plasma_frequency_eV": 4.65, "highest_plasma_frequency_eV": 5.58, "resistivity_times_mean_free_path_along_best_axis_1e-16_ohm_m2": 9.71, "resistivity_times_mean_free_path_along_worst_axis_1e-16_ohm_m2": 13.1}, "ground_state": {"method": "r²SCAN", "program": "dft", "energy_above_hull_meV_per_atom": 86, "magnetic_order": "none"}, "notes_on_the_results": {"notes": ["The plasma frequency is 5.58 eV along a, 4.96 along b and 4.65 along c, with a root mean square of 5.08. On their own k-mesh, these sums have 0.45 states per eV and atom at the Fermi level.", "The resistivity times λ is 9.71 × 10⁻¹⁶ Ω m² along a, 11.7 along b and 13.1 along c, with a harmonic mean of 11.3."]}, "run_times": {"this_property": ["r²SCAN single point with band energies, 8 runs (12 atoms, 300 k-points): from 12 s (bands at 320 k-points) to 38 s (bands at 756 k-points) on 16 vCPUs, summing to 3.4 min.", "BoltzTraP2, band interpolation and Boltzmann transport, 4 runs (12 atoms, 9 bands): from 6 s (93 irreducible k-points) to 18 s (1,513 irreducible k-points) on 4 vCPUs (AMD EPYC), summing to 44 s.", "Together these used 57 vCPU-minutes."]}}